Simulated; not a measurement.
{"formula": "TaMn2Fe5", "space_group": "I4/mmm", "property": "Bader charges", "method": {"name": "r²SCAN, with Bader's analysis of the density", "program": "our DFT code", "known_error": "In our tests on over 100 crystals, our DFT code's and VASP's mean charges of an element differed by 0.01 e in the median, and by about 0.3 e at most, in perchlorates, where our DFT code's match a calculation with all the electrons."}, "notes": ["Sites are numbered by element in the order of the structure's list, and are given only where an element's atoms differ by 0.05 e or more.", "A Bader charge is not an oxidation state: in a salt it's usually smaller, and in an alloy it also counts how the atoms share the space.", "Our own script averages the atoms' charges, and gives any maximum of the density on a bond between two like atoms of a non-metal or metalloid to those atoms.", "Electrons between the atoms, as in an electride, count as an atom's unless the density has a maximum there.", "The values leave out spin–orbit coupling.", "The remaining notes are on the crystal's structure and ground state.", "r²SCAN puts the magnetic metals Cr, Fe and Co too low in energy beside many of their compounds, so one that has been made can seem unstable, most of all where that element is among its competing phases.", "r²SCAN can give a metal moments that are too large, or that the real one lacks, and can choose the wrong order."], "values": {"mean_charges_e": {"Ta": 0.86, "Mn": 0.17, "Fe": -0.24}, "charges_of_unlike_sites_e": {"Fe1": -0.42, "Fe2": -0.19}, "mean_basin_volumes_Å3": {"Ta": 14.2, "Mn": 12.5, "Fe": 12.9}}, "structure": {"cell": {"a": 3.551, "c": 16.446}, "sites": [["Ta", "2a", 0, 0, 0], ["Mn", "4e", 0, 0, 0.2532], ["Fe", "2b", 0, 0, 0.5], ["Fe", "8g", 0, 0.5, 0.1264]], "relaxed_in": "r²SCAN", "starting_structure": "a calculated one from the Alexandria database"}, "ground_state": {"method": "r²SCAN", "program": "our DFT code", "energy_above_hull_meV_per_atom": 147, "magnetic_order": "antiferromagnetic"}, "run_times": {"this_property": ["Our DFT code, r²SCAN single point with Bader charges (16 atoms, 392 k-points, spin-polarised): 49 s on 16 vCPUs (AMD EPYC)."]}}